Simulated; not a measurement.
{"material": "amorphous Ta₀.₆Nb₀.₄O₂.₅ on Si₃Ge", "family": "amorphous insulators on silicon, germanium and other cubic channels", "design": {"channel": "Si3Ge", "host": "Ta", "guest": "Nb", "share": 0.4, "nitrogen": 0}, "what": "one periodic stack of amorphous Ta₀.₆Nb₀.₄O₂.₅ and Si₃Ge(001), with two interfaces", "formula": "Nb13Ta19Ge24O96Si64", "method": "A stack is periodic, with two abrupt interfaces on Si₃Ge(001), and has no native oxide, interlayer, hydrogen or fixed charge. The insulator has just enough extra anions to take the electrons of the faces' cut bonds. The channel is an unstrained, ordered cell of eight atoms, and not a random alloy. The insulator was melted and quenched between the faces by the learned potential PET-MAD, with every mass set to 25 u, under restraints that keep the channel whole, its back bonds free of anions, the anions apart and the film unpolarised. Then r²SCAN relaxed it for up to about eight steps at one k-point, with the channel's inner planes held, and lined up the two sides by the potentials at their atoms. The insulator's edges are medians over 6 cells of the glass alone, which PET-MAD quenched and r²SCAN relaxed. They are from PBE0 with 1/ε∞ of exact exchange, in one snapshot of PET-MAD's zero-point and 300 K vibrations. The channel's edges are HSE06's at r²SCAN's lattice, with the valence edge raised as spin–orbit coupling raises r²SCAN's. The code is our DFT code, but for the channel's lattice and spin–orbit shift and the glass's ε∞, which are VASP's.", "check_against_measurements": {"summary": "This method failed its check, against internal photoemission from one group on 12 channels and photoemission from seven groups on silicon. Between channels, a change in the insulator's conduction edge over the channel's valence edge was 0.68 eV off (root mean square), where 0.5 was allowed and predicting no change gives 0.70. A change of insulator was 0.69 eV off for electrons, against 0.64, and 0.87 for holes, against 0.92. Without silica, both were about twice as far off as predicting no change. Against internal photoemission, the conduction edges of insulators other than silica lay 0.5 eV too low on silicon, on average, and 0.5 eV too high on germanium. Barriers for holes were 0.7 eV too high on average, and Al₂O₃'s and HfO₂'s on silicon 0.9 to 2.3 eV too high. Nine of the alloy channels weren't compared, SiGe among them. The channel's gap, which the barrier for electrons subtracts, is unchecked, as are the density, the permittivity and the bonds.", "properties": {}}, "caveats": ["The potential feels no long-range field, and it sets where the ions near the interface end up, and so the interface's dipole. Melting eight pairs again in r²SCAN moved their mean barriers by up to 0.7 eV, and the standard errors leave that out.", "A stack has a gap if r²SCAN gives it over 0.3 eV at its one k-point. The others are averaged in, and the mean is unsound if they are the majority.", "By our own rule, a cell is partly crystallised if its cations' strongest Bragg peak is over half a perfect crystal's. Glassy ones have 0.15 to 0.4 of it, and some lie between.", "The hybrid's gaps of these glasses can miss those of real films by about 2 eV either way. Silica's is 9.9 eV against a measured 8.9 (Afanas'ev and Stesmans, 2000)."], "against_photoemission": "This very pair wasn't compared. In the check's Ta₂O₅ on Si, the barrier for holes is 0.53 eV above one group's measured value. This design may miss by another amount.", "this_stack": {"electron_barrier_ev": 0.377, "hole_barrier_ev": 4.137, "r2scan_gap_at_one_k_point_ev": 0.386}, "mean_of_all_stacks": {"electron_barrier_ev": 0.557, "hole_barrier_ev": 3.958, "percent_with_a_gap": 70.0}, "partly_crystallised": false, "strongest_bragg_peak_of_the_cations": 0.239, "mean_atom_of_the_channel_faces": {"bonds_to_insulator_anions": 2.062, "bonds_to_insulator_cations": 0.0, "bonds_along_the_face": 0.0, "share_with_under_four_bonds": 0.0}, "largest_force_left_ev_angstrom": 0.227, "quench_ps": 14.1, "structure_from_learned_potential": {"lattice_angstrom": [[10.99, 0.0, 0.0], [0.0, 10.99, 0.0], [0.0, 0.0, 32.362]], "sites_fractional": [["Si", 0.019, 0.0294, 0.4239], ["Si", 0.2245, 0.2338, 0.4229], ["Si", 0.0198, 0.5219, 0.4186], ["Si", 0.2353, 0.7146, 0.4264], ["Si", 0.5217, 0.0271, 0.4237], ["Si", 0.7371, 0.2216, 0.4228], ["Si", 0.5314, 0.5267, 0.4298], ["Si", 0.7436, 0.7297, 0.4326], ["Ge", 0.1221, 0.3724, 0.3795], ["Si", 0.3776, 0.1328, 0.3829], ["Ge", 0.1283, 0.8725, 0.3871], ["Si", 0.3862, 0.6242, 0.3846], ["Ge", 0.6259, 0.3749, 0.386], ["Si", 0.8789, 0.1252, 0.3796], ["Ge", 0.6272, 0.8693, 0.3877], ["Si", 0.8746, 0.6341, 0.3826], ["Si", 0.9976, 0.2501, 0.3376], ["Ge", 0.2534, 0.9997, 0.3413], ["Si", 0.0016, 0.7546, 0.3406], ["Ge", 0.2568, 0.5016, 0.34], ["Si", 0.5003, 0.2549, 0.3403], ["Ge", 0.7495, 0.9949, 0.3404], ["Si", 0.5019, 0.752, 0.3412], ["Ge", 0.7519, 0.5009, 0.3409], ["Si", 0.1236, 0.1264, 0.2972], ["Si", 0.3764, 0.3736, 0.2972], ["Si", 0.1236, 0.6264, 0.2972], ["Si", 0.3764, 0.8736, 0.2972], ["Si", 0.6236, 0.1264, 0.2972], ["Si", 0.8764, 0.3736, 0.2972], ["Si", 0.6236, 0.6264, 0.2972], ["Si", 0.8764, 0.8736, 0.2972], ["Si", 0.9986, 0.0014, 0.2556], ["Si", 0.2514, 0.2486, 0.2556], ["Si", 0.9986, 0.5014, 0.2556], ["Si", 0.2514, 0.7486, 0.2556], ["Si", 0.4986, 0.0014, 0.2556], ["Si", 0.7514, 0.2486, 0.2556], ["Si", 0.4986, 0.5014, 0.2556], ["Si", 0.7514, 0.7486, 0.2556], ["Ge", 0.1236, 0.3736, 0.2132], ["Si", 0.3764, 0.1264, 0.2132], ["Ge", 0.1236, 0.8736, 0.2132], ["Si", 0.3764, 0.6264, 0.2132], ["Ge", 0.6236, 0.3736, 0.2132], ["Si", 0.8764, 0.1264, 0.2132], ["Ge", 0.6236, 0.8736, 0.2132], ["Si", 0.8764, 0.6264, 0.2132], ["Si", 0.9986, 0.2486, 0.1698], ["Ge", 0.2514, 0.0014, 0.1698], ["Si", 0.9986, 0.7486, 0.1698], ["Ge", 0.2514, 0.5014, 0.1698], ["Si", 0.4986, 0.2486, 0.1698], ["Ge", 0.7514, 0.0014, 0.1698], ["Si", 0.4986, 0.7486, 0.1698], ["Ge", 0.7514, 0.5014, 0.1698], ["Si", 0.1236, 0.1264, 0.1274], ["Si", 0.3764, 0.3736, 0.1274], ["Si", 0.1236, 0.6264, 0.1274], ["Si", 0.3764, 0.8736, 0.1274], ["Si", 0.6236, 0.1264, 0.1274], ["Si", 0.8764, 0.3736, 0.1274], ["Si", 0.6236, 0.6264, 0.1274], ["Si", 0.8764, 0.8736, 0.1274], ["Si", 0.0056, 0.9952, 0.0845], ["Si", 0.2458, 0.2478, 0.0816], ["Si", 0.995, 0.5027, 0.0851], ["Si", 0.2535, 0.7451, 0.0847], ["Si", 0.4921, 0.0084, 0.088], ["Si", 0.7534, 0.2516, 0.0859], ["Si", 0.498, 0.4978, 0.0856], ["Si", 0.7469, 0.7585, 0.0877], ["Ge", 0.0968, 0.361, 0.0397], ["Si", 0.3822, 0.1244, 0.0392], ["Ge", 0.1344, 0.8672, 0.0391], ["Si", 0.3711, 0.6136, 0.0419], ["Ge", 0.6256, 0.3764, 0.0428], ["Si", 0.8717, 0.1175, 0.046], ["Ge", 0.5926, 0.8587, 0.0488], ["Si", 0.8807, 0.647, 0.0464], ["Si", 0.983, 0.2179, 0.9944], ["Ge", 0.3111, 0.9456, 0.9965], ["Si", 0.021, 0.7295, 0.9966], ["Ge", 0.2169, 0.5035, 0.999], ["Si", 0.5272, 0.2334, 0.9982], ["Ge", 0.7084, 0.0098, 0.0119], ["Si", 0.4762, 0.6972, 0.9859], ["Ge", 0.724, 0.5529, 0.008], ["O", 0.7292, 0.5163, 0.782], ["O", 0.0065, 0.7068, 0.7286], ["O", 0.4409, 0.6093, 0.9458], ["O", 0.8649, 0.8553, 0.6865], ["O", 0.7393, 0.4049, 0.6252], ["O", 0.7869, 0.9258, 0.9738], ["Ta", 0.1641, 0.1032, 0.9209], ["O", 0.6219, 0.2146, 0.5929], ["O", 0.2296, 0.6043, 0.7893], ["Ta", 0.8276, 0.8342, 0.617], ["Nb", 0.8745, 0.1679, 0.8983], ["O", 0.4809, 0.3793, 0.5553], ["Nb", 0.0212, 0.1146, 0.7199], ["O", 0.9574, 0.4656, 0.4599], ["O", 0.9975, 0.4584, 0.9143], ["O", 0.2486, 0.5071, 0.6209], ["Ta", 0.4191, 0.0599, 0.5181], ["O", 0.6788, 0.7588, 0.7352], ["O", 0.1561, 0.2354, 0.7316], ["O", 0.9459, 0.8688, 0.8625], ["Nb", 0.594, 0.6516, 0.7745], ["O", 0.8632, 0.8606, 0.7879], ["O", 0.1972, 0.8258, 0.7341], ["Nb", 0.3676, 0.8481, 0.7331], ["O", 0.9007, 0.231, 0.6032], ["O", 0.4128, 0.0862, 0.6192], ["O", 0.5418, 0.8733, 0.6072], ["O", 0.4233, 0.8339, 0.9786], ["O", 0.1775, 0.4454, 0.8509], ["Ta", 0.6439, 0.389, 0.5759], ["O", 0.9215, 0.1122, 0.8432], ["O", 0.4189, 0.0092, 0.7262], ["O", 0.9714, 0.7834, 0.9532], ["O", 0.7532, 0.3739, 0.5332], ["O", 0.4566, 0.7721, 0.7737], ["Ta", 0.7033, 0.4277, 0.7351], ["O", 0.4654, 0.4695, 0.4709], ["O", 0.2887, 0.4938, 0.7058], ["O", 0.143, 0.0748, 0.6058], ["O", 0.4749, 0.5539, 0.8034], ["O", 0.4666, 0.2087, 0.4909], ["Ta", 0.8349, 0.7399, 0.8422], ["O", 0.1273, 0.1264, 0.4357], ["Nb", 0.2753, 0.1805, 0.6082], ["Ta", 0.9298, 0.8736, 0.511], ["O", 0.3198, 0.3624, 0.7773], ["O", 0.8361, 0.4398, 0.6988], ["O", 0.8174, 0.7815, 0.4729], ["Nb", 0.565, 0.1184, 0.722], ["O", 0.2504, 0.4405, 0.5328], ["O", 0.7566, 0.9896, 0.6139], ["O", 0.2651, 0.3069, 0.4636], ["Ta", 0.2642, 0.7665, 0.5296], ["O", 0.5541, 0.0263, 0.5478], ["Ta", 0.8228, 0.4663, 0.9078], ["Ta", 0.2913, 0.3196, 0.7158], ["O", 0.7683, 0.0406, 0.9035], ["Nb", 0.4709, 0.4539, 0.9222], ["O", 0.4515, 0.9813, 0.4658], ["Ta", 0.0184, 0.1593, 0.5719], ["O", 0.9883, 0.4694, 0.5423], ["O", 0.8264, 0.579, 0.8662], ["Nb", 0.0401, 0.9957, 0.829], ["O", 0.1655, 0.0425, 0.8631], ["Nb", 0.7831, 0.8952, 0.7396], ["O", 0.1154, 0.6231, 0.9846], ["O", 0.9712, 0.2399, 0.6811], ["O", 0.4629, 0.6108, 0.6335], ["Nb", 0.3078, 0.6051, 0.6625], ["O", 0.179, 0.7147, 0.6617], ["O", 0.0022, 0.2345, 0.5181], ["O", 0.8429, 0.8097, 0.5593], ["Ta", 0.5476, 0.7015, 0.596], ["O", 0.2627, 0.2406, 0.9107], ["O", 0.0794, 0.8084, 0.5114], ["O", 0.622, 0.1273, 0.9843], ["O", 0.2671, 0.989, 0.9455], ["O", 0.2773, 0.2759, 0.6573], ["O", 0.1716, 0.653, 0.5614], ["O", 0.8656, 0.0611, 0.729], ["O", 0.6387, 0.6248, 0.4435], ["O", 0.9592, 0.0134, 0.5484], ["O", 0.6292, 0.4676, 0.9093], ["O", 0.2952, 0.9363, 0.5336], ["Nb", 0.0995, 0.7132, 0.7807], ["O", 0.1404, 0.2955, 0.5843], ["O", 0.8035, 0.5163, 0.9623], ["O", 0.1089, 0.1599, 0.9761], ["O", 0.3997, 0.7544, 0.6889], ["O", 0.95, 0.9864, 0.4655], ["O", 0.0482, 0.2393, 0.8952], ["O", 0.4785, 0.318, 0.9597], ["O", 0.323, 0.1859, 0.5489], ["O", 0.7661, 0.7838, 0.8954], ["O", 0.8877, 0.242, 0.9568], ["O", 0.7958, 0.3135, 0.882], ["O", 0.973, 0.659, 0.8134], ["O", 0.6489, 0.0003, 0.7537], ["Ta", 0.0506, 0.8137, 0.6848], ["O", 0.1279, 0.6142, 0.4332], ["Ta", 0.5893, 0.0504, 0.6086], ["O", 0.6774, 0.7287, 0.8178], ["O", 0.7109, 0.7174, 0.6254], ["O", 0.6099, 0.0865, 0.6697], ["O", 0.0817, 0.9867, 0.6877], ["O", 0.9929, 0.0271, 0.922], ["Ta", 0.8964, 0.364, 0.6478], ["Nb", 0.9042, 0.3651, 0.5032], ["Nb", 0.3834, 0.3561, 0.5067], ["O", 0.6241, 0.5654, 0.5699], ["O", 0.9953, 0.8016, 0.6283], ["O", 0.0081, 0.465, 0.6251], ["O", 0.6643, 0.2603, 0.7401], ["O", 0.6372, 0.1166, 0.4348], ["O", 0.2505, 0.4566, 0.9453], ["O", 0.0652, 0.058, 0.7753], ["Ta", 0.1496, 0.3812, 0.9027], ["O", 0.401, 0.4347, 0.8702], ["O", 0.2906, 0.735, 0.4733], ["O", 0.8083, 0.2735, 0.4627], ["O", 0.6226, 0.6719, 0.9899], ["Ta", 0.3245, 0.48, 0.8163], ["Ta", 0.866, 0.896, 0.9242], ["Ta", 0.135, 0.4835, 0.574], ["O", 0.4154, 0.7216, 0.5539], ["O", 0.1348, 0.8451, 0.8119], ["O", 0.5758, 0.5292, 0.7232], ["O", 0.4397, 0.2428, 0.7185]]}, "structure_after_r2scan": {"lattice_angstrom": [[10.99, 0.0, 0.0], [0.0, 10.99, 0.0], [0.0, 0.0, 32.362]], "sites_fractional": [["Si", 0.0214, 0.0272, 0.4226], ["Si", 0.2276, 0.2267, 0.4212], ["Si", 0.02, 0.5203, 0.418], ["Si", 0.2353, 0.7085, 0.4258], ["Si", 0.5203, 0.024, 0.4211], ["Si", 0.7356, 0.2143, 0.4208], ["Si", 0.5333, 0.5229, 0.4294], ["Si", 0.7449, 0.7231, 0.4295], ["Ge", 0.1226, 0.3695, 0.3802], ["Si", 0.3787, 0.1299, 0.3809], ["Ge", 0.1291, 0.8683, 0.3876], ["Si", 0.3866, 0.62, 0.3848], ["Ge", 0.6266, 0.3718, 0.386], ["Si", 0.8805, 0.1219, 0.3788], ["Ge", 0.6265, 0.8647, 0.3873], ["Si", 0.8767, 0.6302, 0.3811], ["Si", 0.9974, 0.2494, 0.3372], ["Ge", 0.2516, 0.9976, 0.3405], ["Si", 0.0018, 0.7538, 0.3399], ["Ge", 0.2557, 0.5, 0.3398], ["Si", 0.5004, 0.2546, 0.3394], ["Ge", 0.7485, 0.9933, 0.3398], ["Si", 0.5003, 0.7492, 0.3406], ["Ge", 0.7513, 0.4991, 0.34], ["Si", 0.1236, 0.1264, 0.2972], ["Si", 0.3764, 0.3736, 0.2972], ["Si", 0.1236, 0.6264, 0.2972], ["Si", 0.3764, 0.8736, 0.2972], ["Si", 0.6236, 0.1264, 0.2972], ["Si", 0.8764, 0.3736, 0.2972], ["Si", 0.6236, 0.6264, 0.2972], ["Si", 0.8764, 0.8736, 0.2972], ["Si", 0.9986, 0.0014, 0.2556], ["Si", 0.2514, 0.2486, 0.2556], ["Si", 0.9986, 0.5014, 0.2556], ["Si", 0.2514, 0.7486, 0.2556], ["Si", 0.4986, 0.0014, 0.2556], ["Si", 0.7514, 0.2486, 0.2556], ["Si", 0.4986, 0.5014, 0.2556], ["Si", 0.7514, 0.7486, 0.2556], ["Ge", 0.1236, 0.3736, 0.2132], ["Si", 0.3764, 0.1264, 0.2132], ["Ge", 0.1236, 0.8736, 0.2132], ["Si", 0.3764, 0.6264, 0.2132], ["Ge", 0.6236, 0.3736, 0.2132], ["Si", 0.8764, 0.1264, 0.2132], ["Ge", 0.6236, 0.8736, 0.2132], ["Si", 0.8764, 0.6264, 0.2132], ["Si", 0.9986, 0.2486, 0.1698], ["Ge", 0.2514, 0.0014, 0.1698], ["Si", 0.9986, 0.7486, 0.1698], ["Ge", 0.2514, 0.5014, 0.1698], ["Si", 0.4986, 0.2486, 0.1698], ["Ge", 0.7514, 0.0014, 0.1698], ["Si", 0.4986, 0.7486, 0.1698], ["Ge", 0.7514, 0.5014, 0.1698], ["Si", 0.1236, 0.1264, 0.1274], ["Si", 0.3764, 0.3736, 0.1274], ["Si", 0.1236, 0.6264, 0.1274], ["Si", 0.3764, 0.8736, 0.1274], ["Si", 0.6236, 0.1264, 0.1274], ["Si", 0.8764, 0.3736, 0.1274], ["Si", 0.6236, 0.6264, 0.1274], ["Si", 0.8764, 0.8736, 0.1274], ["Si", 0.0045, 0.9959, 0.0849], ["Si", 0.2441, 0.2482, 0.0816], ["Si", 0.994, 0.5042, 0.0854], ["Si", 0.2504, 0.7468, 0.0849], ["Si", 0.4934, 0.0075, 0.088], ["Si", 0.7521, 0.2525, 0.0862], ["Si", 0.4971, 0.4981, 0.0858], ["Si", 0.7442, 0.7614, 0.0876], ["Ge", 0.0958, 0.364, 0.0394], ["Si", 0.3806, 0.1254, 0.0395], ["Ge", 0.1306, 0.8696, 0.0385], ["Si", 0.3687, 0.6148, 0.043], ["Ge", 0.6245, 0.3768, 0.0424], ["Si", 0.8676, 0.1151, 0.0466], ["Ge", 0.5871, 0.856, 0.0476], ["Si", 0.8777, 0.6472, 0.0468], ["Si", 0.9804, 0.2197, 0.9977], ["Ge", 0.3095, 0.9465, 0.9975], ["Si", 0.0157, 0.7301, 0.9973], ["Ge", 0.2138, 0.5087, 0.9996], ["Si", 0.5238, 0.2355, 0.9985], ["Ge", 0.7023, 0.0109, 0.013], ["Si", 0.4779, 0.7029, 0.99], ["Ge", 0.7248, 0.5513, 0.0081], ["O", 0.727, 0.491, 0.7796], ["O", 0.9812, 0.7756, 0.736], ["O", 0.4374, 0.6076, 0.95], ["O", 0.8637, 0.8271, 0.6759], ["O", 0.7358, 0.3835, 0.6245], ["O", 0.774, 0.9258, 0.9727], ["Ta", 0.1572, 0.1046, 0.9228], ["O", 0.6321, 0.1981, 0.5854], ["O", 0.2218, 0.6074, 0.793], ["Ta", 0.8332, 0.822, 0.611], ["Nb", 0.8666, 0.176, 0.9033], ["O", 0.4723, 0.3628, 0.5582], ["Nb", 0.0269, 0.1002, 0.717], ["O", 0.9486, 0.4635, 0.4581], ["O", 0.9927, 0.463, 0.9108], ["O", 0.2434, 0.4993, 0.6179], ["Ta", 0.4217, 0.0548, 0.5156], ["O", 0.7084, 0.7246, 0.733], ["O", 0.1753, 0.2086, 0.7266], ["O", 0.9383, 0.8747, 0.8626], ["Nb", 0.597, 0.6245, 0.7702], ["O", 0.8362, 0.8712, 0.7922], ["O", 0.2082, 0.8132, 0.7377], ["Nb", 0.365, 0.8394, 0.7193], ["O", 0.906, 0.2145, 0.6028], ["O", 0.4167, 0.0844, 0.609], ["O", 0.5377, 0.8641, 0.608], ["O", 0.4128, 0.8319, 0.9767], ["O", 0.1727, 0.4282, 0.8481], ["Ta", 0.64, 0.3759, 0.5745], ["O", 0.9138, 0.123, 0.8454], ["O", 0.4211, 0.9995, 0.7183], ["O", 0.9612, 0.7837, 0.9539], ["O", 0.7492, 0.3768, 0.5313], ["O", 0.469, 0.7367, 0.7471], ["Ta", 0.7104, 0.4053, 0.7311], ["O", 0.4721, 0.4644, 0.4719], ["O", 0.3028, 0.4815, 0.7026], ["O", 0.1504, 0.0739, 0.603], ["O", 0.4705, 0.5496, 0.7996], ["O", 0.4829, 0.2052, 0.493], ["Ta", 0.8206, 0.7483, 0.8408], ["O", 0.1299, 0.1224, 0.4363], ["Nb", 0.2793, 0.1832, 0.6031], ["Ta", 0.9343, 0.8659, 0.5066], ["O", 0.311, 0.3617, 0.7752], ["O", 0.8431, 0.4333, 0.6963], ["O", 0.8234, 0.7748, 0.4691], ["Nb", 0.5737, 0.0991, 0.7161], ["O", 0.2502, 0.4391, 0.5297], ["O", 0.7584, 0.9738, 0.6083], ["O", 0.2763, 0.2956, 0.4624], ["Ta", 0.2634, 0.7616, 0.5279], ["O", 0.5593, 0.0045, 0.5425], ["Ta", 0.8174, 0.475, 0.9068], ["Ta", 0.3046, 0.3052, 0.7144], ["O", 0.7628, 0.0471, 0.9044], ["Nb", 0.466, 0.4608, 0.9234], ["O", 0.4439, 0.982, 0.463], ["Ta", 0.0214, 0.15, 0.5688], ["O", 0.9854, 0.4657, 0.5391], ["O", 0.8201, 0.5872, 0.8646], ["Nb", 0.0241, 0.0058, 0.8306], ["O", 0.1519, 0.0486, 0.8638], ["Nb", 0.7997, 0.8647, 0.7362], ["O", 0.1107, 0.6254, 0.9841], ["O", 0.9724, 0.2311, 0.682], ["O", 0.4584, 0.6079, 0.6387], ["Nb", 0.2901, 0.5935, 0.6603], ["O", 0.1335, 0.6616, 0.6744], ["O", 0.9979, 0.231, 0.5167], ["O", 0.8504, 0.7941, 0.5536], ["Ta", 0.539, 0.6901, 0.5974], ["O", 0.2564, 0.2408, 0.911], ["O", 0.0862, 0.8039, 0.5067], ["O", 0.6192, 0.1299, 0.9845], ["O", 0.261, 0.9916, 0.9466], ["O", 0.2963, 0.2681, 0.6546], ["O", 0.1657, 0.6507, 0.5606], ["O", 0.8766, 0.0276, 0.7191], ["O", 0.6414, 0.6199, 0.4436], ["O", 0.9632, 0.0031, 0.5468], ["O", 0.6244, 0.4759, 0.9102], ["O", 0.2987, 0.9284, 0.5325], ["Nb", 0.098, 0.7286, 0.7825], ["O", 0.1417, 0.2925, 0.5813], ["O", 0.8064, 0.5197, 0.9615], ["O", 0.1034, 0.1599, 0.9776], ["O", 0.3384, 0.7769, 0.668], ["O", 0.9486, 0.9881, 0.4644], ["O", 0.0403, 0.2412, 0.8993], ["O", 0.475, 0.3212, 0.9597], ["O", 0.313, 0.1794, 0.542], ["O", 0.7529, 0.7939, 0.893], ["O", 0.8825, 0.2441, 0.96], ["O", 0.7882, 0.3181, 0.8843], ["O", 0.9627, 0.6736, 0.8113], ["O", 0.655, 0.9689, 0.7407], ["Ta", 0.0437, 0.8099, 0.6791], ["O", 0.1272, 0.6098, 0.4358], ["Ta", 0.591, 0.0359, 0.602], ["O", 0.6661, 0.7134, 0.8138], ["O", 0.7112, 0.7104, 0.6197], ["O", 0.6068, 0.0842, 0.6622], ["O", 0.0999, 0.9742, 0.6848], ["O", 0.9842, 0.0283, 0.9242], ["Ta", 0.8968, 0.3504, 0.6453], ["Nb", 0.8972, 0.3593, 0.5002], ["Nb", 0.3869, 0.3478, 0.5051], ["O", 0.6123, 0.5508, 0.5724], ["O", 0.0101, 0.8078, 0.6214], ["O", 0.004, 0.4527, 0.6216], ["O", 0.6802, 0.2354, 0.7337], ["O", 0.6361, 0.1105, 0.4343], ["O", 0.2422, 0.4593, 0.9452], ["O", 0.0488, 0.0606, 0.7748], ["Ta", 0.1456, 0.3824, 0.9025], ["O", 0.3933, 0.454, 0.8703], ["O", 0.2973, 0.7297, 0.4724], ["O", 0.805, 0.2637, 0.462], ["O", 0.6239, 0.6671, 0.9885], ["Ta", 0.3149, 0.4784, 0.8152], ["Ta", 0.8586, 0.8981, 0.9249], ["Ta", 0.1313, 0.4795, 0.5688], ["O", 0.4101, 0.7103, 0.5557], ["O", 0.1309, 0.8526, 0.815], ["O", 0.581, 0.5024, 0.7186], ["O", 0.4507, 0.2304, 0.7226]]}, "definitions": "The barrier for holes is the channel's valence edge less the insulator's, and that for electrons is the insulator's conduction edge less the channel's. By our own rule, the glass's valence edge passes over one filled level for every 20 anions, which in oxides usually puts it 0.2 to 0.7 eV under the highest, and with nitrogen can put it further. Its conduction edge passes over up to as many empty levels that are spread over fewer than ten atoms.", "run_times": ["r²SCAN and HSE06 on the channel's crystal in our DFT code (8 atoms): 120 s on 16 vCPUs (Intel Xeon).", "melt, quench and vibrations of the glass with PET-MAD, 6 runs (98 atoms): 1,461 to 2,230 s each on 4 vCPUs (AMD EPYC).", "r²SCAN relaxation of the glass in our DFT code, 6 runs (98 atoms): 199 to 407 s each on 16 vCPUs (AMD EPYC).", "levels of the glass in our DFT code, once with HSE06 and twice with dielectric-dependent PBE0, 6 runs (98 atoms): 219 to 662 s each on 16 vCPUs (AMD EPYC, Intel Xeon).", "melt and quench of the insulator on the channel with PET-MAD, 10 runs (216 atoms): 791 to 1,218 s each on 16 vCPUs (AMD EPYC, Intel Xeon).", "r²SCAN relaxation of the stack in our DFT code, 10 runs (216 atoms): 225 to 637 s each on 16 vCPUs (AMD EPYC, Intel Xeon)."]}